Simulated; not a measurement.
{"series": "Permittivity and gap: rutile TiO₂, as a (100) film strained towards the lattice of WO₂", "what_changes": "the share of the misfit", "about": "These values are gathered from the members' own records, and the series may have further members that aren't given here. A pair of members is compared in the methods that have both. The methods disagree on it if two put it in opposite orders, each by more than any stated margin, and it's otherwise too close to tell if one is within that margin. Signs are counted likewise. A percentage is null where the mean size is within the margin. Agreement between methods doesn't show that they're right.", "quantities": [{"quantity": "1000 over the static permittivity normal to the film", "methods_and_checks": ["DFT in VASP at 0 K, in small ordered cells, from structures that the learned potential PET-MAD proposed. Each functional has its own relaxations. A ferroelectric cell's permittivity is that of one frozen domain. So a dopant or strain that makes it more polar can lower it here, and yet raise it at room temperature, by bringing the Curie point nearer. No such permittivity has a check against measurements. Of the checks against measurements that bear on such cells, r²SCAN+rVV10 passed 1 and missed 3, as the members' records say. Undoped rutile TiO₂ is much too soft here. Its permittivity in r²SCAN+rVV10 is about 270 along a and 440 along c, against a measured 90 and 167 at room temperature, and 115 and 251 at 4 K (Samara and Peercy). So it probably turns polar too readily with strain or dopants. In PBEsol even the stress-free crystal distorts, by its vibration at (½, ½, ¼), which the real one doesn't."], "members": [{"member": "0%", "note": "Its own record lists a doubt.", "r²SCAN+rVV10": 3.7, "PBEsol": 3.4, "LDA": 5.1}, {"member": "25%", "note": "Its own record lists a doubt.", "r²SCAN+rVV10": 5.0, "PBEsol": 4.9, "LDA": 6.5}, {"member": "50%", "note": "Its own record lists a doubt.", "r²SCAN+rVV10": 6.1, "PBEsol": 7.3, "LDA": 7.7}, {"member": "100%", "note": "Its own record lists a doubt.", "r²SCAN+rVV10": 15.0, "PBEsol": 16.2, "LDA": 12.5}], "agreement": {"margin": 0.4, "all methods": {"on_each_member's_sign": {"agree": 4, "disagree": 0}, "on_each_pair's_order": {"agree": 6, "disagree": 0}}, "PBEsol against r²SCAN+rVV10": {"on_each_member's_sign": {"agree": 4, "disagree": 0}, "on_each_pair's_order": {"agree": 6, "disagree": 0}, "mean_difference": 0.5, "mean_absolute_difference_as_percent_of_the_mean_size": 9.4, "mean_absolute_difference_in_changes_between_members_as_percent_of_their_mean_size": 16.6}, "LDA against r²SCAN+rVV10": {"on_each_member's_sign": {"agree": 4, "disagree": 0}, "on_each_pair's_order": {"agree": 6, "disagree": 0}, "mean_difference": 0.5, "mean_absolute_difference_as_percent_of_the_mean_size": 23.5, "mean_absolute_difference_in_changes_between_members_as_percent_of_their_mean_size": 35.4}}}, {"quantity": "1000 over the mean static permittivity", "methods_and_checks": ["DFT in VASP at 0 K, in small ordered cells, from structures that the learned potential PET-MAD proposed. Each functional has its own relaxations. A ferroelectric cell's permittivity is that of one frozen domain. So a dopant or strain that makes it more polar can lower it here, and yet raise it at room temperature, by bringing the Curie point nearer. No such permittivity has a check against measurements. Of the checks against measurements that bear on such cells, r²SCAN+rVV10 passed 1 and missed 3, as the members' records say. Undoped rutile TiO₂ is much too soft here. Its permittivity in r²SCAN+rVV10 is about 270 along a and 440 along c, against a measured 90 and 167 at room temperature, and 115 and 251 at 4 K (Samara and Peercy). So it probably turns polar too readily with strain or dopants. In PBEsol even the stress-free crystal distorts, by its vibration at (½, ½, ¼), which the real one doesn't."], "members": [{"member": "0%", "note": "Its own record lists a doubt.", "r²SCAN+rVV10": 3.1, "PBEsol": 2.0, "LDA": 4.1}, {"member": "25%", "note": "Its own record lists a doubt.", "r²SCAN+rVV10": 4.0, "PBEsol": 3.3, "LDA": 4.9}, {"member": "50%", "note": "Its own record lists a doubt.", "r²SCAN+rVV10": 4.4, "PBEsol": 4.8, "LDA": 5.4}, {"member": "100%", "note": "Its own record lists a doubt.", "r²SCAN+rVV10": 10.2, "PBEsol": 10.3, "LDA": 7.5}], "agreement": {"margin": 0.3, "all methods": {"on_each_member's_sign": {"agree": 4, "disagree": 0}, "on_each_pair's_order": {"agree": 6, "disagree": 0}}, "PBEsol against r²SCAN+rVV10": {"on_each_member's_sign": {"agree": 4, "disagree": 0}, "on_each_pair's_order": {"agree": 6, "disagree": 0}, "mean_difference": -0.325, "mean_absolute_difference_as_percent_of_the_mean_size": 10.6, "mean_absolute_difference_in_changes_between_members_as_percent_of_their_mean_size": 24.4}, "LDA against r²SCAN+rVV10": {"on_each_member's_sign": {"agree": 4, "disagree": 0}, "on_each_pair's_order": {"agree": 6, "disagree": 0}, "mean_difference": 0.05, "mean_absolute_difference_as_percent_of_the_mean_size": 25.8, "mean_absolute_difference_in_changes_between_members_as_percent_of_their_mean_size": 51.6}}}, {"quantity": "the permittivity between fields of ±1 MV/cm normal to the film", "methods_and_checks": ["DFT in VASP at 0 K, in small ordered cells, from structures that the learned potential PET-MAD proposed. Each functional has its own relaxations. Of the checks against measurements that bear on such cells, r²SCAN+rVV10 passed none and missed 1, as the members' records say."], "members": [{"member": "0%", "note": "Its own record lists a doubt.", "r²SCAN+rVV10": 211.0, "PBEsol": 264.0, "LDA": 176.0}, {"member": "25%", "note": "Its own record lists a doubt.", "r²SCAN+rVV10": 176.0, "PBEsol": 224.0, "LDA": 143.0}, {"member": "50%", "note": "Its own record lists a doubt.", "r²SCAN+rVV10": 150.0, "PBEsol": 194.0, "LDA": 124.0}, {"member": "100%", "note": "Its own record lists a doubt.", "r²SCAN+rVV10": 68.1, "PBEsol": 62.8, "LDA": 84.4}], "agreement": {"margin": 5.3, "all methods": {"on_each_member's_sign": {"agree": 4, "disagree": 0}, "on_each_pair's_order": {"agree": 6, "disagree": 0}}, "PBEsol against r²SCAN+rVV10": {"on_each_member's_sign": {"agree": 4, "disagree": 0}, "on_each_pair's_order": {"agree": 6, "disagree": 0}, "mean_difference": 34.9, "mean_absolute_difference_as_percent_of_the_mean_size": 24.8, "mean_absolute_difference_in_changes_between_members_as_percent_of_their_mean_size": 39.3}, "LDA against r²SCAN+rVV10": {"on_each_member's_sign": {"agree": 4, "disagree": 0}, "on_each_pair's_order": {"agree": 6, "disagree": 0}, "mean_difference": -19.4, "mean_absolute_difference_as_percent_of_the_mean_size": 18.2, "mean_absolute_difference_in_changes_between_members_as_percent_of_their_mean_size": 35.4}}}, {"quantity": "the gap, in eV", "methods_and_checks": ["DFT in VASP at 0 K, in small ordered cells, from structures that the learned potential PET-MAD proposed. Each functional has its own relaxations, but for the hybrids and any G₀W₀, which are on the r²SCAN+rVV10 structures. Of the checks against measurements that bear on such cells, HSE06 passed 1 and missed none, as the members' records say."], "members": [{"member": "0%", "note": "Its own record lists a doubt.", "r²SCAN+rVV10": 2.21, "PBEsol": 1.87, "LDA": 1.84, "HSE06": 3.4, "dielectric-dependent hybrid": 3.0}, {"member": "25%", "note": "Its own record lists a doubt.", "r²SCAN+rVV10": 2.26, "PBEsol": 1.92, "LDA": 1.89, "HSE06": 3.45, "dielectric-dependent hybrid": 3.06}, {"member": "50%", "note": "Its own record lists a doubt.", "r²SCAN+rVV10": 2.34, "PBEsol": 2.01, "LDA": 1.98, "HSE06": 3.51, "dielectric-dependent hybrid": 3.15}, {"member": "100%", "note": "Its own record lists a doubt.", "r²SCAN+rVV10": 2.56, "PBEsol": 2.19, "LDA": 2.11, "HSE06": 3.7, "dielectric-dependent hybrid": 3.41}], "agreement": {"margin": 0.02, "all methods": {"on_each_member's_sign": {"agree": 4, "disagree": 0}, "on_each_pair's_order": {"agree": 6, "disagree": 0}}, "PBEsol against r²SCAN+rVV10": {"on_each_member's_sign": {"agree": 4, "disagree": 0}, "on_each_pair's_order": {"agree": 6, "disagree": 0}, "mean_difference": -0.345, "mean_absolute_difference_as_percent_of_the_mean_size": 14.7, "mean_absolute_difference_in_changes_between_members_as_percent_of_their_mean_size": 10.6}, "LDA against r²SCAN+rVV10": {"on_each_member's_sign": {"agree": 4, "disagree": 0}, "on_each_pair's_order": {"agree": 6, "disagree": 0}, "mean_difference": -0.387, "mean_absolute_difference_as_percent_of_the_mean_size": 16.5, "mean_absolute_difference_in_changes_between_members_as_percent_of_their_mean_size": 23.9}, "HSE06 against r²SCAN+rVV10": {"on_each_member's_sign": {"agree": 4, "disagree": 0}, "on_each_pair's_order": {"agree": 6, "disagree": 0}, "mean_difference": 1.17, "mean_absolute_difference_as_percent_of_the_mean_size": 50.1, "mean_absolute_difference_in_changes_between_members_as_percent_of_their_mean_size": 15.0}, "dielectric-dependent hybrid against r²SCAN+rVV10": {"on_each_member's_sign": {"agree": 4, "disagree": 0}, "on_each_pair's_order": {"agree": 6, "disagree": 0}, "mean_difference": 0.813, "mean_absolute_difference_as_percent_of_the_mean_size": 34.7, "mean_absolute_difference_in_changes_between_members_as_percent_of_their_mean_size": 16.8}}}]}